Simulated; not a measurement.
{"formula": "La2RhAgIn", "space_group": "P2_1/m", "property": "electric field gradients and quadrupole couplings", "method": {"name": "r²SCAN", "program": "dft", "known_error": "In our tests on 74 crystals, 83 quadrupole couplings of various elements lay typically 10% from the measured ones, and within 25% four times in five, though small ones can be far off."}, "notes": ["The gradients are for atoms at rest. Vzz is the tensor's principal value of largest size. A coupling is the size of eQVzz/h, for the isotope's tabulated quadrupole moment Q (Stone, IAEA, INDC(NDS)-0833, 2021). A site's number counts its element's sites in the structure's order.", "Spin–orbit coupling is left out, which can move the gradients at and beside In. In our tests it moved some heavy elements' by next to nothing, and Bi's in Bi₂Se₃ by over half."], "caution": "Some of these results are doubtful; see the notes after them.", "values": {"sites": {"La1": {"Vzz_1e21_V_per_m2": 6.2, "asymmetry": 0.29, "isotope": "139La", "quadrupole_coupling_size_MHz": 30.9, "highest_NQR_line_MHz": 6.56}, "La2": {"Vzz_1e21_V_per_m2": -5.3, "asymmetry": 0.29, "isotope": "139La", "quadrupole_coupling_size_MHz": 26.4, "highest_NQR_line_MHz": 5.61}, "Rh": {"Vzz_1e21_V_per_m2": -18.5, "asymmetry": 0.51}, "Ag": {"Vzz_1e21_V_per_m2": 8.6, "asymmetry": 0.9}, "In": {"Vzz_1e21_V_per_m2": -13.9, "asymmetry": 0.21, "Vzz_axis": "towards a neighbouring Rh", "isotope": "115In", "quadrupole_coupling_size_MHz": 260, "highest_NQR_line_MHz": 43.2}}}, "structure": {"cell": {"a": 7.783, "b": 4.286, "c": 8.426, "beta": 111.47}, "sites": [["La", "2e", 0.0282, 0.25, 0.2249], ["La", "2e", 0.6492, 0.25, 0.3849], ["Rh", "2e", 0.1121, 0.25, 0.6191], ["Ag", "2e", 0.6746, 0.25, 0.8142], ["In", "2e", 0.3441, 0.25, 0.9539]], "relaxed_in": "r²SCAN", "starting_structure": "a calculated one from the Alexandria database"}, "ground_state": {"method": "r²SCAN", "program": "dft", "energy_above_hull_meV_per_atom": 56, "magnetic_order": "none"}, "notes_on_the_results": {"notes": ["By Löwdin's projections, In's p orbital along the axis of Vzz holds 0.86 electrons, and the two across it 0.74 each on average. These counts move charge from anions to cations, so they compare only between sites with like neighbours, and to about 0.03 electron. In our tests an imbalance of under 0.2 electron followed the gradient poorly.", "At La1, La2, Rh and Ag, a coarser mesh of k-points may change the gradient by up to a quarter, or by 0.04 × 10²¹ V/m² where it is small.", "Where the asymmetry is near 1, Vzz's sign and axis say little."]}, "run_times": {"this_property": ["r²SCAN single point with electric field gradients, 2 runs (10 atoms): 28 s (704 k-points) and 64 s (1,584 k-points) on 16 vCPUs (AMD EPYC).", "r²SCAN single point (10 atoms, 360 k-points): 17 s on 16 vCPUs (AMD EPYC).", "Together these used 29 vCPU-minutes."]}}